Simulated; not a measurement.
{"formula": "YSe2S", "space_group": "Cmcm", "property": "optical response and colour of a metal", "method": {"name": "r²SCAN+rVV10", "program": "dft", "known_error": "In our tests on 21 metals, its reflectance near 633 nm missed the measured one by 4 percentage points in the median, but by 19 to 28 in copper, TiN and AuAl₂, and in an earlier test by 38 in VN."}, "notes": ["The spectrum is that of independent particles, without local fields or spin–orbit coupling. The free electrons' damping isn't calculated, but taken as 0.1 eV. The transitions between bands are smeared by 0.1 eV, and their lifetimes, which would smooth peaks and dips, are left out.", "Local fields would change ε most for light polarised perpendicular to its layers.", "The lowest plasmon is taken as the first energy at which ε₁ rises through zero with an ε₂ under 2, or under 5 if that zero is sharp. The strongest peak of energy loss can lie far higher."], "values": {"unscreened_plasma_energy_of_free_electrons_eV": 7.11, "least_unscreened_plasma_energy_over_polarisations_eV": 0.31, "polarisation_of_plasmon_and_onset": "along c", "lowest_plasmon_eV": 3.49, "interband_onset_eV": null, "width_of_clear_window_above_plasmon_eV": 0.0, "reflectance_percent": {"450 nm": 51, "550 nm": 69, "633 nm": 69, "650 nm": 70}, "permittivity_at_633_nm": {"ε1": -8.3, "ε2": 2.0}, "dip_in_reflectance": {"wavelength_nm": 430, "reflectance_percent": 42}, "interband_ε2": {"0.5 eV": 20, "0.75 eV": 19, "1 eV": 6.4, "1.25 eV": 3.6, "1.5 eV": 2.4, "2 eV": 1.2, "3 eV": 2.8, "5 eV": 7.7}, "plasmonic_quality_−ε1/ε2_at_633_nm": 4.2, "colour_CIELAB": {"L*": 86, "a*": -5, "b*": 17, "C*": 18}, "sunlight_absorbed_by_an_opaque_piece_percent": 35, "daylight_through_a_10_nm_film_percent": 53, "width_of_hyperbolic_range_eV": 2.53, "absorption_of_a_small_sphere_in_water_um2_per_um3": {"400 to 700 nm": 31, "700 to 1350 nm": 0.74}, "mean_interband_ε2_from_800_to_2500_nm": 10}, "structure": {"cell": {"a": 3.833, "b": 23.759, "c": 3.844}, "sites": [["Y", "4c", 0, 0.1757, 0.25], ["Se", "4c", 0, 0.5742, 0.25], ["Se", "4c", 0, 0.9258, 0.25], ["S", "4c", 0, 0.2946, 0.25]], "relaxed_in": "r²SCAN+rVV10", "starting_structure": "a calculated one from the Alexandria database"}, "ground_state": {"method": "r²SCAN+rVV10", "program": "dft", "energy_above_hull_meV_per_atom": 0, "magnetic_order": "none"}, "notes_on_the_results": {"notes": ["A reflectance is a flat surface's at normal incidence, and the colour is that of its mirror reflection in daylight. They and ε are means over polarisations. The film is free-standing, and the sunlight is AM1.5G. The sphere is far smaller than the wavelength, and a value for a range is a mean over photon energy. The dip is the lowest clear local minimum from 390 to 750 nm, and its place is only rough.", "The crystal is so anisotropic that the film is calculated from the whole tensor of ε, and not from its mean. The film's value is the daylight that passes through flat grains which are much wider than the wavelength, averaged over all their orientations, for unpolarised light that falls face on. A single crystal 10 nm thick would pass 34 to 66%, depending on its orientation. A film whose grains are far smaller than its thickness would pass 50%, by Bruggeman's effective medium. We haven't tested either model of the grains against a measured film, and grains of a size between them can give a value outside both.", "The free electrons' plasma energy is 7.11 eV (8.7 along a, 0.3 along b and 8.7 along c). The plasmon is given for light polarised along c, where the crystal conducts best. With the transitions between bands, the lowest plasmon lies at 3.49 eV, where that polarisation's ε₁ rises through zero and ε₂, with the free electrons' part, is 2.3. With such a loss a zero counts only if its width is under a fifth of its energy, and this one's width is 0.63 eV. By axis, the lowest plasmons are: none under 8 eV (a zero at 3.50 eV is too damped) along a, none under 8 eV (a zero at 7.99 eV is too damped) along b and 3.49 eV along c.", "Up to 8 eV, the mean ε₂ of the transitions between bands has local peaks of 27 at 0.6 eV, 2.8 at 3.0 eV and 9.3 at 5.4 eV. For light polarised along c, the ε₂ of the transitions between bands is already over 1 at 0.3 eV, the lowest energy that is looked at, so no onset is given. It is over 1 at the plasmon, so no clear window, in which it would stay under 1, opens there.", "At 633 nm, by axis, ε is −16 + 2.7i along a, 8.0 + 0.47i along b and −16 + 2.7i along c. Depending on the polarisation, it reflects 93% along a, 23% along b and 93% along c, a contrast of 70 points.", "Between 0.5 and 5 eV, a small sphere of it in water absorbs with its most prominent peak at 3.12 eV, where its cross-section for each volume is 79 μm² per μm³ and ε is −2.8 + 2.7i for the polarisation that absorbs most. The sphere's plasmon needs ε₁ near −3.5 and a small ε₂.", "From 0.3 eV, the lowest energy that is looked at, to 2.83 eV the crystal is hyperbolic: ε₁ is negative for one polarisation and positive for another, and in both larger in size than ε₂. The loss matters least at 1.76 eV, where ε is −22 + 3.7i along a, 7.7 + 0.52i along b and −22 + 3.6i along c. Its upper end is set by the negative ε₁, and just beyond it ε is −3.2 + 3.2i along c."]}, "run_times": {"this_property": ["r²SCAN+rVV10 single point with independent-particle optics (8 atoms, 495 k-points, 112 bands, k·p interpolation between the k-points): 94 s on 4 vCPUs (AMD EPYC)."]}}